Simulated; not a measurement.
{"formula": "Na3AgZr2Se6", "space_group": "C2/m", "property": "Bader charges", "method": {"name": "r²SCAN, with Bader's analysis of the density", "program": "our DFT code", "known_error": "In our tests on over 100 crystals, our DFT code's and VASP's mean charges of an element differed by 0.01 e in the median, and by about 0.3 e at most, in perchlorates, where our DFT code's match a calculation with all the electrons."}, "notes": ["A Bader charge is not an oxidation state: in a salt it's usually smaller, and in an alloy it also counts how the atoms share the space.", "Our own script averages the atoms' charges, and gives any maximum of the density on a bond between two like atoms of a non-metal or metalloid to those atoms.", "The remaining notes are on the crystal's structure and ground state.", "r²SCAN puts Cu's and Ag's filled d levels too high, so such a compound's gap is typically 0.6 to 1.1 eV too narrow, and can close."], "values": {"mean_charges_e": {"Na": 0.86, "Ag": 0.42, "Zr": 2.1, "Se": -1.2}, "mean_basin_volumes_Å3": {"Na": 9.5, "Ag": 20.0, "Zr": 13.6, "Se": 34.7}}, "structure": {"cell": {"a": 6.901, "b": 11.968, "c": 7.247, "beta": 108.62}, "sites": [["Na", "2a", 0, 0, 0], ["Na", "4g", 0, 0.3424, 0], ["Ag", "2d", 0, 0.5, 0.5], ["Zr", "4h", 0, 0.1687, 0.5], ["Se", "4i", 0.2198, 0, 0.7228], ["Se", "8j", 0.2462, 0.178, 0.2745]], "relaxed_in": "r²SCAN", "starting_structure": "a calculated one from the Alexandria database"}, "ground_state": {"method": "r²SCAN", "program": "our DFT code", "energy_above_hull_meV_per_atom": 18, "magnetic_order": "none"}, "run_times": {"this_property": ["Our DFT code, r²SCAN single point with Bader charges (12 atoms, 180 k-points): 8 s on 16 vCPUs (AMD EPYC)."]}}